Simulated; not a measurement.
{"formula": "GdO(OH)", "space_group": "P2_1/m", "property": "magnetic ground state among collinear orders", "method": {"name": "r²SCAN", "program": "dft", "known_error": "On compounds whose moments are Gd's in our tests, it told rightly whether a magnet has a net moment or is an antiferromagnet in 74 of 88, and gave a net moment to 14 of the 68 antiferromagnets. Its competing phases and elements may have used any of our builds. Put on one zero, their energies agreed within 0.13 meV per atom in nine of ten, but about one magnetic run in fifty ended in another state."}, "notes": ["The moments are spins alone, and a site's is that within a sphere whose radius is about 0.4 of its atom's shortest bond.", "The gap in r²SCAN is typically 20 to 30% too narrow, by our tests."], "caution": "Some of these results are doubtful; see the notes after them.", "values": {"magnetic_order": "antiferromagnetic", "kind_of_order_is_decided_in_this_method": true, "net_moment_μB_per_formula_unit": 0.0, "site_moments_μB": {"Gd": [6.86, -6.86]}, "list_of_orders": [{"order": "the ground state's order (spins opposed in all of the Gd–Gd pairs at 3.59 Å, all at 4.03 Å, none at 4.34 Å, none at 6.08 Å and all at 6.10 Å)", "energy_meV_per_magnetic_atom": -4.7}, {"order": "spins opposed in all of the Gd–Gd pairs at 3.59 Å, none at 4.03 Å, none at 4.34 Å, all at 6.08 Å and none at 6.10 Å", "energy_meV_per_magnetic_atom": -4.6}, {"order": "spins opposed in half of the Gd–Gd pairs at 3.59 Å, half at 4.03 Å, all at 4.34 Å, none at 6.08 Å and half at 6.10 Å", "energy_meV_per_magnetic_atom": -3.5}, {"order": "spins opposed in half of the Gd–Gd pairs at 3.59 Å, half at 4.03 Å, all at 4.34 Å, all at 6.08 Å and half at 6.10 Å", "energy_meV_per_magnetic_atom": -3.5}, {"order": "parallel spins", "energy_meV_per_magnetic_atom": 0}]}, "structure": {"cell": {"a": 4.343, "b": 3.711, "c": 6.082, "beta": 108.72}, "sites": [["Gd", "2e", 0.1672, 0.25, 0.3099], ["O", "2e", 0.7357, 0.25, 0.4528], ["O", "2e", 0.7469, 0.25, 0.9385], ["H", "2e", 0.5199, 0.25, 0.9244]], "relaxed_in": "r²SCAN", "starting_structure": "a calculated one from the Materials Project"}, "ground_state": {"method": "r²SCAN", "program": "dft", "energy_above_hull_meV_per_atom": 0}, "notes_on_the_results": {"notes": ["By their coarse meshes of k-points, the list's energies can be several meV off.", "Spins are opposed in all of the Gd–Gd pairs at 3.59 Å and in all at 3.61 Å. The spins form alternating (001) layers, 2.2 to 3.6 Å apart.", "This is the lowest state found from 12 collinear starts. The list's distances and energies, per Gd, are from rougher runs with fewer k-points, on the structure relaxed from parallel spins. With the full k-points, and relaxed only where that promised a gain, this state lies 4.7 meV per Gd below parallel spins. Relaxing this order promised next to no gain, so its structure is the one to which the parallel start relaxed. The list leaves out further states, from −3.3 up."]}}